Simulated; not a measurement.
{"material": "amorphous Si₆₁Y₂₄Ta₈Ti₇ oxide", "family": "silicate, aluminate and oxynitride glasses", "design": {"Al": 0, "Mg": 0, "Sr": 0, "La": 0, "Y": 24, "Sc": 0, "Ta": 8, "Ti": 7, "nitrogen": 0}, "nominal_atomic_percent": {"Si": 20.89, "Y": 8.22, "Ta": 2.74, "Ti": 2.4, "O": 65.75}, "method": "A learned potential (a NEP fitted to r²SCAN) cooled 16 melts of about 401 atoms from 3822 K at 7 K/ps in LAMMPS. Anions were kept from pairing in the melts, and any percentage of N in the name is of the anions. The densities and neighbours are the potential's, at 300 K, over the 16 that stayed amorphous. The mean coordination counts the anions around a cation, which lie within 2.1 Å of Si, 2.6 Å of Ta, 2.55 Å of Ti and 3 Å of Y. The neighbours are counted in the same way. The rest are means over small cells, which the potential quenched faster. r²SCAN in the DFT code relaxed the atoms without spin, in a cell whose volume the potential had set, and HSE06 was run on the result. A gap lies between a cell's highest filled and lowest empty levels at Γ, so tail and defect states count. The formation energy is from the elements' crystals and O₂ and N₂ molecules, with no correction. The quench is many orders of magnitude faster than any real melt's, and the glass has no hydrogen or pores, so a deposited film may be denser or lighter. This composition may crystallise or unmix when it is really melted.", "check_against_measurements": {"summary": "This method's density was compared with 56 measurements on bulk silicate, aluminate and oxynitride glasses, of which 23 were new after the potential's last refit. It was 4% low on average and 11% low at worst, in the only glass with Ta, and a change between two glasses was off by 3.7% (root mean square). Only one glass had Ti, and every one with nitrogen also had Mg, Sr, Sc, Y or La. The number density is the same quantity over the known mean mass, so it has the same errors. No deposited film was compared, and nor was any gap, formation energy or coordination number.", "properties": {"density": {"bar": "met", "least_change_taken_as_resolved": "8%"}, "number density": {"bar": "met", "least_change_taken_as_resolved": "8%"}}}, "density_g_per_cm3": {"mean": 3.424, "standard_error": 0.016}, "atoms_per_nm3": {"mean": 69.177, "standard_error": 0.327}, "mean_coordination": {"mean": 4.75, "standard_error": 0.011}, "formation_energy_ev_per_atom": {"mean": -3.119, "standard_error": 0.015}, "r2scan_gap_ev": {"mean": 3.358, "standard_error": 0.102}, "hse06_gap_ev": {"mean": 4.681, "standard_error": 0.097}, "each_glass_density_g_per_cm3": [3.515, 3.389, 3.392, 3.397, 3.438, 3.256, 3.426, 3.422, 3.394, 3.549, 3.446, 3.384, 3.431, 3.409, 3.497, 3.446], "neighbours": {"Si": {"O": {"number": 4.005, "distance_angstrom": 1.63}}, "Ta": {"O": {"number": 5.335, "distance_angstrom": 1.975}}, "Ti": {"O": {"number": 4.725, "distance_angstrom": 1.914}}, "Y": {"O": {"number": 6.451, "distance_angstrom": 2.365}}}, "small_cells": {"asked": 6, "relaxed": 6, "with_hse06": 6, "whose_relaxation_ended_early": 0, "with_crystalline_order": 0}, "run_times": ["a learned potential's quench at 7 K/ps in LAMMPS, 4 melts to a run, 4 runs (400 atoms): 4,087 to 4,339 s each on 4 vCPUs (AMD EPYC).", "a learned potential's quench of 6 small cells in LAMMPS (79 atoms): 238 s on 4 vCPUs (AMD EPYC).", "r²SCAN relaxation, 6 runs (79 to 82 atoms): 67 to 115 s each on 16 vCPUs (AMD EPYC).", "r²SCAN single point, 6 runs (79 to 82 atoms): 7 to 21 s each on 16 vCPUs (AMD EPYC, Intel Xeon).", "HSE06 single point, 6 runs (79 to 82 atoms): 16 to 23 s each on 16 vCPUs (AMD EPYC, Intel Xeon)."]}